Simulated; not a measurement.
{"material": "amorphous Ga₇₇Al₂₃ oxide", "family": "amorphous oxide semiconductors", "design": {"base": "Ga", "second": "Al", "second_percent": 23, "third": null, "third_percent": 0, "fourth": null, "fourth_percent": 0}, "nominal_atomic_percent": {"Al": 9.2, "Ga": 30.8, "O": 60.0}, "method": "One cell of this glass, which learned potentials quenched from the melt and DFT then relaxed. One cell's values scatter about the glass's. Springs kept the hot anions from pairing. So fast a quench leaves more disorder than a real glass has, and the composition may really crystallise or unmix. VASP then calculated the cells in r²SCAN+rVV10 at one k-point, without spin. A cell counts as relaxed if no force is over 0.15 eV/Å. A learned potential proposes how the ions follow a strain or a field, and directions in which it slides are pinned. That can leave one cell's modulus a fifth too high. The moduli are Voigt's averages, an upper bound. Neighbours are counted within 1.32 times the cation's usual distance to its three nearest anions, and their means are over the cations. The mean bond length averages each kind of bond's median. The formation energy is from the elements' crystals and molecules, whose runs had their own cutoff and k-meshes, with no correction. The electrons' responses are plain r²SCAN's. The spectrum is of independent electrons on a finer mesh, with the empty bands raised by HSE06's shift. Tauc's line is fitted where α is 30,000 to 200,000 per cm, and no gap is given where it ends well below the cells' lowest transitions. The index is at 633 nm, from ε∞ in a finite field, with that spectrum's dispersion.", "check_against_measurements": {"summary": "Against measurements on dense films and bulk glasses of oxides and oxynitrides, this method's mean error, and its root-mean-square error in a change, were: density 1% low and 5% (45 cases); Young's modulus 18% low and 21% (29 cases); index 1% high and 3% (34 cases); dielectric constant κ 3% low and 37% (76 cases); Tauc gap 13% low and 23% (31 cases, and 1 with no value). Over amorphous materials of all sorts, they were 1% high and 2% for 50 bond lengths, and 1% high and 13% for 53 coordination numbers. No formation energy or thermal conductivity was compared.", "properties": {"density": {"bar": "met", "least_change_taken_as_resolved": "12%"}, "Young's modulus": {"bar": "missed, with an error in a change of 21% (23% among films), against a bar of 11% and 64% for predicting no change", "least_change_taken_as_resolved": "26%"}, "refractive index": {"bar": "missed, with an error in a change of 4.1% among films, against a bar of 3.5% and 19% for predicting no change", "least_change_taken_as_resolved": "7%"}, "dielectric constant κ": {"bar": "missed, with an error in a change of 37% (45% among films), against a bar of 15% and 90% for predicting no change", "least_change_taken_as_resolved": "57%"}, "mean bond length": {"bar": "missed, with an error in a change of 2.7% among films, against a bar of 2% and 22% for predicting no change", "least_change_taken_as_resolved": "4%"}, "mean coordination number": {"bar": "missed, with an error in a change of 13% (15% among films), against a bar of 10% and 69% for predicting no change", "least_change_taken_as_resolved": "17%"}}}, "atoms_in_the_cell": {"Al": 9, "Ga": 31, "O": 60}, "density_g_per_cm3": 4.835, "youngs_modulus_gpa": 132.309, "mean_coordination": 4.55, "mean_bond_length_angstrom": 1.872, "formation_energy_ev_per_atom": -2.281, "static_dielectric_constant": 10.196, "refractive_index": 1.845, "bulk_modulus_gpa": 130.741, "shear_modulus_gpa": 49.69, "electronic_dielectric_constant": 3.318, "hse06_gap_between_levels_at_gamma_ev": 3.359, "failures": [], "structure_from_the_learned_potential": {"cubic_cell_side_angstrom": 10.504, "positions_angstrom": {"Al": [[8.278, 8.498, 5.828], [0.874, 3.27, 0.607], [8.136, 7.012, 8.015], [7.151, 9.997, 1.23], [2.692, 5.746, 0.508], [4.257, 0.436, 2.227], [1.135, 7.717, 1.24], [4.856, 4.663, 5.861], [1.176, 0.143, 1.111]], "Ga": [[8.804, 4.407, 2.354], [6.523, 2.192, 3.079], [7.064, 2.101, 0.112], [2.066, 6.508, 7.143], [2.123, 1.625, 8.984], [3.462, 3.674, 2.721], [0.792, 8.492, 4.673], [7.588, 3.81, 8.255], [1.012, 3.784, 7.836], [5.908, 8.894, 7.221], [0.004, 0.662, 6.557], [3.196, 10.008, 5.198], [0.941, 5.262, 4.64], [5.226, 0.168, 9.724], [5.854, 8.997, 3.874], [8.108, 6.979, 1.2], [0.236, 1.926, 3.251], [0.205, 8.748, 9.039], [2.627, 2.718, 5.23], [4.293, 4.267, 8.496], [3.226, 9.196, 8.182], [9.297, 9.274, 2.811], [8.183, 0.256, 8.348], [6.001, 4.813, 0.536], [8.221, 5.218, 5.28], [5.33, 7.074, 9.499], [3.192, 7.135, 3.278], [10.094, 5.638, 9.639], [8.276, 2.22, 5.366], [5.953, 5.834, 3.311], [5.349, 1.554, 6.385]], "O": [[2.651, 0.084, 1.899], [3.749, 5.564, 6.999], [8.628, 0.843, 6.622], [4.05, 3.784, 4.593], [9.302, 5.642, 0.941], [5.905, 0.288, 7.638], [4.046, 8.982, 6.558], [7.209, 10.372, 9.931], [0.272, 8.02, 2.755], [2.02, 2.479, 3.494], [4.882, 4.915, 2.071], [8.567, 8.743, 1.095], [1.103, 6.374, 0.079], [5.344, 10.03, 1.148], [5.004, 7.386, 3.467], [1.81, 8.088, 8.181], [5.252, 3.349, 7.006], [6.581, 8.666, 5.481], [0.991, 1.928, 7.534], [10.138, 10.305, 8.346], [7.667, 6.123, 2.835], [9.482, 7.439, 9.158], [0.752, 5.571, 7.959], [9.708, 5.04, 4.127], [7.351, 9.489, 2.996], [4.789, 8.796, 9.157], [7.438, 1.212, 1.729], [5.99, 4.407, 9.22], [6.272, 5.358, 5.074], [3.967, 5.811, 9.79], [6.521, 1.596, 4.931], [5.291, 1.945, 10.135], [10.387, 0.3, 2.359], [3.53, 1.269, 5.94], [4.576, 10.28, 3.881], [1.301, 10.054, 5.739], [9.488, 9.045, 4.713], [2.425, 4.08, 1.107], [0.897, 9.147, 0.224], [0.153, 3.828, 9.634], [2.383, 5.476, 3.494], [1.227, 1.599, 0.107], [6.424, 6.668, 0.422], [6.301, 7.094, 7.951], [8.545, 6.785, 6.241], [1.481, 3.98, 5.925], [8.423, 5.359, 8.678], [7.851, 3.348, 3.691], [2.858, 7.256, 1.485], [10.066, 1.819, 4.911], [8.177, 3.754, 6.458], [1.12, 6.875, 5.581], [3.277, 0.273, 9.041], [2.554, 8.594, 4.123], [4.739, 2.163, 2.505], [2.733, 3.366, 8.704], [7.972, 8.907, 7.55], [8.018, 2.199, 9.018], [10.256, 3.191, 1.976], [7.325, 3.722, 1.102]]}}, "structure_relaxed_by_dft": {"cubic_cell_side_angstrom": 10.493, "positions_angstrom": {"Al": [[8.272, 8.516, 5.84], [0.867, 3.263, 0.601], [8.13, 7.007, 8.012], [7.137, 9.986, 1.218], [2.691, 5.728, 0.516], [4.243, 0.441, 2.226], [1.136, 7.702, 1.237], [4.858, 4.663, 5.868], [1.166, 0.142, 1.111]], "Ga": [[8.805, 4.414, 2.359], [6.51, 2.191, 3.07], [7.066, 2.11, 0.111], [2.07, 6.497, 7.141], [2.108, 1.62, 8.971], [3.448, 3.667, 2.729], [0.788, 8.476, 4.66], [7.585, 3.801, 8.234], [0.997, 3.782, 7.828], [5.893, 8.87, 7.223], [10.491, 0.66, 6.536], [3.187, 9.996, 5.189], [0.946, 5.252, 4.63], [5.217, 0.187, 9.695], [5.844, 8.992, 3.871], [8.109, 6.989, 1.188], [0.243, 1.925, 3.247], [0.207, 8.734, 9.032], [2.621, 2.711, 5.251], [4.301, 4.239, 8.506], [3.219, 9.187, 8.173], [9.282, 9.269, 2.808], [8.189, 0.254, 8.344], [5.993, 4.811, 0.544], [8.219, 5.23, 5.275], [5.323, 7.047, 9.482], [3.193, 7.12, 3.275], [10.081, 5.63, 9.624], [8.266, 2.216, 5.349], [5.951, 5.822, 3.309], [5.346, 1.547, 6.378]], "O": [[2.635, 0.098, 1.906], [3.754, 5.557, 7.004], [8.602, 0.82, 6.598], [4.052, 3.774, 4.608], [9.296, 5.638, 0.935], [5.887, 0.287, 7.64], [4.034, 8.952, 6.543], [7.198, 10.369, 9.92], [0.263, 7.996, 2.747], [2.025, 2.475, 3.506], [4.867, 4.912, 2.073], [8.563, 8.756, 1.072], [1.106, 6.359, 0.079], [5.326, 10.032, 1.136], [5.004, 7.376, 3.471], [1.805, 8.072, 8.18], [5.267, 3.343, 7.008], [6.58, 8.686, 5.481], [0.991, 1.922, 7.508], [10.14, 10.304, 8.34], [7.668, 6.127, 2.834], [9.456, 7.439, 9.17], [0.732, 5.578, 7.948], [9.701, 5.047, 4.112], [7.339, 9.47, 2.979], [4.798, 8.78, 9.13], [7.434, 1.206, 1.728], [6.004, 4.419, 9.215], [6.272, 5.353, 5.078], [3.958, 5.791, 9.784], [6.509, 1.58, 4.918], [5.289, 1.979, 10.096], [10.368, 0.301, 2.353], [3.522, 1.259, 5.958], [4.569, 10.284, 3.876], [1.299, 10.034, 5.736], [9.477, 9.052, 4.715], [2.418, 4.06, 1.094], [0.902, 9.134, 0.23], [0.145, 3.809, 9.615], [2.383, 5.454, 3.472], [1.203, 1.59, 0.107], [6.413, 6.671, 0.433], [6.296, 7.062, 7.931], [8.545, 6.799, 6.237], [1.475, 3.987, 5.927], [8.417, 5.354, 8.66], [7.847, 3.343, 3.692], [2.859, 7.243, 1.478], [10.066, 1.825, 4.912], [8.186, 3.752, 6.445], [1.127, 6.865, 5.572], [3.274, 0.272, 9.045], [2.551, 8.588, 4.1], [4.727, 2.163, 2.487], [2.726, 3.357, 8.688], [7.964, 8.895, 7.566], [8.028, 2.191, 9.001], [10.25, 3.194, 1.974], [7.324, 3.723, 1.121]]}}, "run_times": ["melt and quench on the learned potential PET-MAD-S 1.6 (with VASP's single points, to correct its pressure), 6 runs (100 atoms): 2,594 to 3,141 s each on 16 vCPUs (AMD EPYC).", "r²SCAN+rVV10 relaxation in VASP, 6 runs (100 atoms): 438 to 1,403 s each on 16 vCPUs (AMD EPYC, Intel Xeon).", "r²SCAN response to a field in VASP, 4 runs (100 atoms): 1,114 to 2,922 s each on 16 vCPUs (AMD EPYC, Intel Xeon).", "r²SCAN+rVV10 force constants in VASP, 4 runs (100 atoms): 826 to 1,383 s each on 16 vCPUs (AMD EPYC, Intel Xeon).", "r²SCAN+rVV10 elastic constants in VASP, 6 runs (100 atoms): 1,164 to 2,148 s each on 16 vCPUs (AMD EPYC, Intel Xeon).", "HSE06 levels in VASP, 4 runs (100 atoms): 226 to 385 s each on 16 vCPUs (AMD EPYC, Intel Xeon).", "r²SCAN optical spectrum in VASP, 4 runs (100 atoms): 894 to 3,023 s each on 16 vCPUs (AMD EPYC, Intel Xeon)."]}